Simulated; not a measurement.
{"series": "CHCC*, on the clean faces of conductors", "what_changes": "the face", "about": "These values are gathered from the members' own records, and the series may have further members that aren't given here. A pair of members is compared in the methods that have both. The methods disagree on it if two put it in opposite orders, each by more than any stated margin, and it's otherwise too close to tell if one is within that margin. Signs are counted likewise. A percentage is null where the mean size is within the margin. Agreement between methods doesn't show that they're right.", "quantities": [{"quantity": "the energy of 3 CH4(g) → CHCC* + 5.5 H2(g), in eV", "methods_and_checks": ["Plane-wave PAW DFT. rev-vdW-DF2 made the structures and vibrations, from starts that learned potentials proposed, and r²SCAN+rVV10, optB88-vdW and RPBE are single points on those structures. optB88-vdW is close kin to rev-vdW-DF2, so their agreement shows little, and RPBE has no dispersion, so it binds large fragments too weakly. A star marks what is adsorbed. Each fragment is alone in its cell on a clean face, where a film that grows is crowded and rough. Energies are electronic, with no zero-point energy unless they say so. Against 9 binding energies of H, O and small molecules on Ru, Rh and Ir, derived from measurements, the mean absolute error was 0.33 eV (29% of the mean size) in rev-vdW-DF2, 0.49 (43%) in r²SCAN+rVV10, 0.33 (29%) in optB88-vdW and 0.29 (25%) in RPBE. In rev-vdW-DF2, all of them were too strong. RPBE's error is mostly that of NH₃ and two alkanes, which it binds too weakly or not at all. In rev-vdW-DF2, 7 differences between them of over 0.2 eV (0.61 on average) were 25% off, and 100% had the right sign. So rev-vdW-DF2 missed our pass mark (0.2 eV and 25%, with differences under 50% off and 85% right in sign). Trends between faces are barely tested. No measured case had a halogen, a precursor or a large ligand, or was on Mo or a compound."], "members": [{"member": "Al₃Sc(111)", "rev-vdW-DF2": 4.19, "r²SCAN+rVV10": 4.65, "optB88-vdW": 4.07, "RPBE": 5.11}, {"member": "Al₃Ta(110)", "rev-vdW-DF2": 4.04, "r²SCAN+rVV10": 4.53, "optB88-vdW": 3.97, "RPBE": 4.87}, {"member": "Al₃Ti(110)", "rev-vdW-DF2": 4.06, "r²SCAN+rVV10": 4.56, "optB88-vdW": 3.97, "RPBE": 4.94}, {"member": "C49-TiSi₂(021)", "rev-vdW-DF2": 3.89, "r²SCAN+rVV10": 4.35, "optB88-vdW": 3.86, "RPBE": 4.9}, {"member": "Co(0001)", "rev-vdW-DF2": 4.25, "r²SCAN+rVV10": 4.9, "optB88-vdW": 4.39, "RPBE": 5.47}, {"member": "CoAl(110)", "rev-vdW-DF2": 4.39, "r²SCAN+rVV10": 4.7, "optB88-vdW": 4.43, "RPBE": 5.42}, {"member": "CoSi(100)", "rev-vdW-DF2": 4.67, "r²SCAN+rVV10": 5.07, "optB88-vdW": 4.75, "RPBE": 5.7}, {"member": "CoSi₂(110)", "rev-vdW-DF2": 4.37, "r²SCAN+rVV10": 4.65, "optB88-vdW": 4.38, "RPBE": 5.31}, {"member": "CoSi₂(111)", "rev-vdW-DF2": 5.07, "r²SCAN+rVV10": 5.43, "optB88-vdW": 5.17, "RPBE": 5.99}, {"member": "Cu(111)", "rev-vdW-DF2": 5.99, "r²SCAN+rVV10": 6.16, "optB88-vdW": 6.0, "RPBE": 6.96}, {"member": "D0₂₃-ZrAl₃(110)", "rev-vdW-DF2": 4.23, "r²SCAN+rVV10": 4.75, "optB88-vdW": 4.12, "RPBE": 5.06}, {"member": "HfN(100)", "rev-vdW-DF2": 4.61, "r²SCAN+rVV10": 4.64, "optB88-vdW": 4.33, "RPBE": 5.31}, {"member": "Ir(100)", "rev-vdW-DF2": 3.73, "r²SCAN+rVV10": 4.0, "optB88-vdW": 3.83, "RPBE": 4.75}, {"member": "Ir(211)", "rev-vdW-DF2": 3.44, "r²SCAN+rVV10": 3.7, "optB88-vdW": 3.62, "RPBE": 4.45}, {"member": "IrAl(110)", "rev-vdW-DF2": 5.2, "r²SCAN+rVV10": 5.63, "optB88-vdW": 5.25, "RPBE": 6.17}, {"member": "IrSi(011)", "rev-vdW-DF2": 5.25, "r²SCAN+rVV10": 5.62, "optB88-vdW": 5.37, "RPBE": 6.23}, {"member": "Mo(110)", "rev-vdW-DF2": 2.62, "r²SCAN+rVV10": 2.91, "optB88-vdW": 2.74, "RPBE": 3.63}, {"member": "Mo(111)", "rev-vdW-DF2": 2.62, "r²SCAN+rVV10": 2.92, "optB88-vdW": 2.77, "RPBE": 3.66}, {"member": "Mo(321)", "rev-vdW-DF2": 2.3, "r²SCAN+rVV10": 2.59, "optB88-vdW": 2.38, "RPBE": 3.28}, {"member": "NbSi₂(10-12)", "note": "It moves an atom of the slab by 1.02 Å, so it doesn't simply lie on the face as that was cut.", "rev-vdW-DF2": 3.55, "r²SCAN+rVV10": 4.03, "optB88-vdW": 3.51, "RPBE": 4.59}, {"member": "Ni(111)", "rev-vdW-DF2": 4.36, "r²SCAN+rVV10": 4.86, "optB88-vdW": 4.43, "RPBE": 5.44}, {"member": "NiAl(100)", "rev-vdW-DF2": 3.58, "r²SCAN+rVV10": 3.95, "optB88-vdW": 3.41, "RPBE": 4.37}, {"member": "NiAl(110)", "rev-vdW-DF2": 5.1, "r²SCAN+rVV10": 5.41, "optB88-vdW": 5.09, "RPBE": 6.08}, {"member": "NiSi(111)", "rev-vdW-DF2": 4.05, "r²SCAN+rVV10": 4.27, "optB88-vdW": 4.09, "RPBE": 5.13}, {"member": "NiSi₂(111)", "rev-vdW-DF2": 5.39, "r²SCAN+rVV10": 5.91, "optB88-vdW": 5.31, "RPBE": 6.17}, {"member": "PtSi(011)", "rev-vdW-DF2": 5.53, "r²SCAN+rVV10": 5.88, "optB88-vdW": 5.42, "RPBE": 6.13}, {"member": "Rh(100)", "rev-vdW-DF2": 3.79, "r²SCAN+rVV10": 4.03, "optB88-vdW": 3.95, "RPBE": 4.89}, {"member": "Rh(211)", "rev-vdW-DF2": 3.36, "r²SCAN+rVV10": 3.64, "optB88-vdW": 3.49, "RPBE": 4.4}, {"member": "Ru(0001)", "rev-vdW-DF2": 3.6, "r²SCAN+rVV10": 3.9, "optB88-vdW": 3.72, "RPBE": 4.64}, {"member": "Ru(10-11)", "rev-vdW-DF2": 2.85, "r²SCAN+rVV10": 3.14, "optB88-vdW": 3.02, "RPBE": 3.93}, {"member": "Ru(10-15)", "rev-vdW-DF2": 2.91, "r²SCAN+rVV10": 3.22, "optB88-vdW": 3.04, "RPBE": 3.96}, {"member": "RuAl(100)", "rev-vdW-DF2": 4.81, "r²SCAN+rVV10": 5.52, "optB88-vdW": 4.63, "RPBE": 5.46}, {"member": "RuAl(110)", "rev-vdW-DF2": 3.95, "r²SCAN+rVV10": 4.23, "optB88-vdW": 4.03, "RPBE": 4.9}, {"member": "ScSi(010)", "rev-vdW-DF2": 4.24, "r²SCAN+rVV10": 4.7, "optB88-vdW": 4.11, "RPBE": 5.08}, {"member": "TaSi₂(10-12)", "note": "It moves an atom of the slab by 1.01 Å, so it doesn't simply lie on the face as that was cut.", "rev-vdW-DF2": 3.59, "r²SCAN+rVV10": 4.07, "optB88-vdW": 3.57, "RPBE": 4.67}, {"member": "Ti₅Si₃(0001)", "note": "It has no spin in r²SCAN+rVV10, which would make the slab a stronger magnet. Its energy includes rev-vdW-DF2's change with spin less the clean slab's, of -0.01 eV. It had the program's warning on its electronic state: unconfirmed state.", "rev-vdW-DF2": 2.66, "r²SCAN+rVV10": 3.07, "optB88-vdW": 2.72, "RPBE": 3.83}, {"member": "W(110)", "rev-vdW-DF2": 2.41, "r²SCAN+rVV10": 2.53, "optB88-vdW": 2.59, "RPBE": 3.39}, {"member": "ZrSi₂(021)", "rev-vdW-DF2": 3.64, "r²SCAN+rVV10": 4.11, "optB88-vdW": 3.61, "RPBE": 4.63}, {"member": "tetragonal MoSi₂(110)", "rev-vdW-DF2": 4.33, "r²SCAN+rVV10": 4.74, "optB88-vdW": 4.31, "RPBE": 5.3}, {"member": "tetragonal MoSi₂(112)", "rev-vdW-DF2": 4.01, "r²SCAN+rVV10": 4.44, "optB88-vdW": 3.99, "RPBE": 4.82}, {"member": "ε-TaN(10-11)", "rev-vdW-DF2": 3.39, "r²SCAN+rVV10": 3.73, "optB88-vdW": 3.26, "RPBE": 4.24}, {"member": "η₂-CuAl(001)", "rev-vdW-DF2": 4.91, "r²SCAN+rVV10": 5.48, "optB88-vdW": 4.71, "RPBE": 5.69}, {"member": "θ-CuAl₂(001)", "note": "It moves an atom of the slab by 0.84 Å, so it doesn't simply lie on the face as that was cut.", "rev-vdW-DF2": 4.49, "r²SCAN+rVV10": 4.94, "optB88-vdW": 4.25, "RPBE": 5.15}, {"member": "θ-CuAl₂(101)", "note": "It moves an atom of the slab by 0.82 Å, so it doesn't simply lie on the face as that was cut.", "rev-vdW-DF2": 4.89, "r²SCAN+rVV10": 5.36, "optB88-vdW": 4.78, "RPBE": 5.82}], "agreement": {"margin": 0.05, "all methods but RPBE": {"on_each_member's_sign": {"agree": 44, "disagree": 0}, "on_each_pair's_order": {"agree": 843, "disagree": 43, "too_close_to_tell": 60}}, "all methods": {"on_each_member's_sign": {"agree": 44, "disagree": 0}, "on_each_pair's_order": {"agree": 829, "disagree": 49, "too_close_to_tell": 68}}, "r²SCAN+rVV10 against rev-vdW-DF2": {"on_each_member's_sign": {"agree": 44, "disagree": 0}, "on_each_pair's_order": {"agree": 871, "disagree": 21, "too_close_to_tell": 54}, "mean_difference": 0.378, "mean_absolute_difference_as_percent_of_the_mean_size": 9.3, "mean_absolute_difference_in_changes_between_members_as_percent_of_their_mean_size": 14.8}, "optB88-vdW against rev-vdW-DF2": {"on_each_member's_sign": {"agree": 44, "disagree": 0}, "on_each_pair's_order": {"agree": 876, "disagree": 17, "too_close_to_tell": 53}, "mean_difference": 0.00295, "mean_absolute_difference_as_percent_of_the_mean_size": 2.5, "mean_absolute_difference_in_changes_between_members_as_percent_of_their_mean_size": 13.9}, "RPBE against rev-vdW-DF2": {"on_each_member's_sign": {"agree": 44, "disagree": 0}, "on_each_pair's_order": {"agree": 867, "disagree": 18, "too_close_to_tell": 61}, "mean_difference": 0.946, "mean_absolute_difference_as_percent_of_the_mean_size": 23.3, "mean_absolute_difference_in_changes_between_members_as_percent_of_their_mean_size": 15.1}}}]}